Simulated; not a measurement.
{"formula": "AgCuGeSe3", "space_group": "Cc", "property": "Bader charges", "method": {"name": "r²SCAN, with Bader's analysis of the density", "program": "our DFT code", "known_error": "In our tests on over 100 crystals, our DFT code's and VASP's mean charges of an element differed by 0.01 e in the median, and by about 0.3 e at most, in perchlorates, where our DFT code's match a calculation with all the electrons."}, "notes": ["A Bader charge is not an oxidation state: in a salt it's usually smaller, and in an alloy it also counts how the atoms share the space.", "Our own script averages the atoms' charges, and gives any maximum of the density on a bond between two like atoms of a non-metal or metalloid to those atoms.", "The remaining notes are on the crystal's structure and ground state.", "r²SCAN puts Cu's and Ag's filled d levels too high, so such a compound's gap is typically 0.6 to 1.1 eV too narrow, and can close."], "values": {"mean_charges_e": {"Ag": 0.34, "Cu": 0.44, "Ge": 0.95, "Se": -0.58}, "mean_basin_volumes_Å3": {"Ag": 23.1, "Cu": 15.3, "Ge": 17.0, "Se": 28.6}}, "structure": {"cell": {"a": 7.03, "b": 12.17, "c": 7.08, "beta": 111.35}, "sites": [["Ag", "4a", 0, 0.2507, 0], ["Cu", "4a", -0.0036, 0.0848, 0.485], ["Ge", "4a", 0.0209, 0.417, 0.5139], ["Se", "4a", 0.369, 0.0724, 0.6338], ["Se", "4a", 0.381, 0.4304, 0.6239], ["Se", "4a", 0.4024, 0.2475, 0.1026]], "relaxed_in": "r²SCAN", "starting_structure": "a calculated one from the Materials Project"}, "ground_state": {"method": "r²SCAN", "program": "our DFT code", "energy_above_hull_meV_per_atom": 20, "magnetic_order": "none"}, "run_times": {"this_property": ["Our DFT code, r²SCAN single point with Bader charges (12 atoms, 135 k-points): 54 s on 4 vCPUs (AMD EPYC)."]}}